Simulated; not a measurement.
{"formula": "Bi2AsS2", "space_group": "C2/m", "property": "point defect", "of": {"defect": "N on S's site", "site": ["S", "4i", 0.4737, 0, 0.7634]}, "method": {"name": "HSE06 supercell at one k-point, with the atoms held where r²SCAN+rVV10 left them after a search in PBEsol, and corrected for its size", "program": "VASP 6.6.1, with our DFT code for the band gap and the permittivities, and pydefect 0.10.1 for the correction", "known_error": "Only two deep acceptors' levels were checked, which were 0.06 and 0.13 eV deeper than measured."}, "notes": ["Charges from +1 to −1 were calculated, in a supercell of 50 atoms whose images lie 10.8 Å apart. There, at one mean-value k-point, away from Γ, VASP relaxed eleven defect structures with PBEsol, and then, with r²SCAN+rVV10, the best at each charge that the defect held. A relaxation stops, often at its first step in the second functional, once it is predicted to gain under 4 meV more in the first or 8 meV in the second, and that gain is counted. One that runs out of steps may have up to 50 meV left. The size correction (after Kumagai and Oba) uses a static permittivity of 17 to 65 by axis, from our DFT code's perturbation theory with r²SCAN. That functional gives this crystal a direct gap of only 0.53 eV, so the permittivity is a rough one, from a coarse k-mesh that avoids the points of high symmetry. Of two sites it is on the one that is lowest at a charge of −1, by 0.15 eV in PBEsol. Its other charges were started only there, and on another site its levels may differ.", "Only the nearest neighbours are listed, so longer bonds may be left out.", "A shallow level's depth isn't the hybrid's own, since the model takes its mass and permittivity from the study in r²SCAN.", "The remaining notes are on the crystal's structure and ground state.", "Without spin–orbit coupling, the gap in r²SCAN+rVV10 of a compound of Pb, Bi or Po can be far wider than the real one, as it is in PbTe and Bi₂Te₃.", "With spin–orbit coupling a gap in r²SCAN+rVV10 is usually too narrow, so it needn't be nearer the real one than the gap without."], "caution": "Some of these results are doubtful; see the notes after them.", "structure": {"cell": {"a": 10.841, "b": 4.057, "c": 12.699, "beta": 112.94}, "sites": [["Bi", "4i", 0.087, 0, 0.3975], ["Bi", "4i", 0.2736, 0, 0.8331], ["As", "4i", 0.1152, 0, 0.0088], ["S", "4i", 0.3317, 0, 0.4211], ["S", "4i", 0.4737, 0, 0.7634]], "relaxed_in": "r²SCAN+rVV10", "starting_structure": "a calculated one, made by putting other elements into a structure from the Materials Project or the Crystallography Open Database and relaxing it with the learned potential PET-OMat"}, "values": {"host_band_gap_eV": 0.68, "stable_charges": [0, -1], "transition_levels": [{"charges": "0/-1", "above_valence_band_eV": 0.0, "below_conduction_band_eV": 0.68, "kind": "shallow acceptor"}]}, "ground_state": {"method": "r²SCAN+rVV10", "program": "our DFT code", "energy_above_hull_meV_per_atom": 15, "magnetic_order": "none"}, "notes_on_the_results": {"notes": ["VASP then ran HSE06 on two of the defect's structures and on the perfect cell, with the atoms held. Those are the states that were stable in r²SCAN or might become so, and the hybrid hasn't tested any other charge. The valence-band top is the perfect cell's highest level, moved by r²SCAN's step from its k-point to the true top, and the gap of 0.7 eV is HSE06's by our DFT code. Spin–orbit coupling is left out, and may narrow that gap by up to about 1 eV.", "As the Fermi level rises through the gap, the defect's charge goes from 0 to −1. (0/−1) is shallow: no deeper state of its hole was found, and a hydrogen-like model with a calculated band mass of 0.29 free-electron masses binds it by under 0.01 eV. No positive state was found to be stable in the gap.", "Counting from the valence-band top, the study from r²SCAN+rVV10's energies, in the same gap, has (0/−1) shallow, under 0.01 eV from the valence-band top by a hydrogen-like model.", "At a charge of −1, it has 3 Bi at 2.23 Å, where S had 3 Bi at 2.64 to 2.77 Å, and lies 0.4 Å off the site.", "In HSE06 some of the charge is in a band at a charge of 0, so that state is left out.", "These further numbers aren't settled. A state at a charge of 0 isn't counted, since some of the charge is in a band. If it is counted, then by HSE06's own states, at 0 and −1, (0/−1) lies 0.21 eV inside the valence band. The energy of so spread a hole depends on the cell. At its one k-point, the perfect crystal's highest filled level lies 0.39 eV below the valence-band top, and the hole gains up to 0.10 eV by exchange with itself."]}, "run_times": {"this_property": ["Our DFT code, r²SCAN single point, 2 runs (10 atoms): 8 s (36 k-points) and 12 s (180 k-points) on 4 vCPUs (Intel Xeon).", "Our DFT code, r²SCAN single point with band energies, 3 runs (10 atoms): from 14 s (100 k-points, bands at 4 k-points) to 22 s (108 k-points, bands at 39 k-points) on 4 vCPUs, summing to 58 s.", "Our DFT code, HSE06 single point with band energies (10 atoms, 100 k-points, bands at 5 k-points): 4.3 min on 16 vCPUs (AMD EPYC).", "Our DFT code, r²SCAN DFPT permittivity and Born charges with their ground state (10 atoms, 40 k-points): 2.0 min on 16 vCPUs (AMD EPYC).", "Our DFT code, r²SCAN DFPT Γ-point phonons with their ground state (10 atoms, 40 k-points): 7.0 min on 16 vCPUs (AMD EPYC).", "pydefect, finite-size charge corrections, 11 runs: 2 to 4 s each on 4 vCPUs, summing to 28 s.", "Its runs, timed or not, include those on the perfect crystal, and the semilocal search for the defect's structures."]}}